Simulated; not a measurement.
{"formula": "BaAgAs", "space_group": "P6_3/mmc", "property": "phonon spectrum", "method": {"name": "harmonic phonons by finite displacements in r²SCAN+rVV10", "program": "The DFT code for the forces and phonopy 4.13 for the interpolation, with our own scripts for the force constants and sums", "known_error": "In our tests of r²SCAN on insulators without moments, the highest optical frequency at Γ, without any longitudinal shift, was typically 1.3% from the measured one (91 crystals) and the entropy at 298 K 1.2% (62), with nine in ten within about 6 and 4%, but one soft polar mode was 30% too low."}, "notes": ["The force constants are from frozen waves at 8 distinct wavevectors, on a superlattice that is at least 15 Å across.", "The LO–TO splitting is from Born charges and ε∞ found by perturbation theory with r²SCAN.", "The optical frequencies at Γ are without the shift of the longitudinal modes.", "The sums over the modes are given whether or not the crystal survives to each temperature, and leave out anharmonicity and thermal expansion.", "An instability between the calculated wavevectors could be missed, as could a weak one to a uniform strain.", "The Debye temperature is that of a Debye spectrum with the same mean frequency, and can lie far from the usual one, which rests on the sound waves.", "The dispersion's lines are in the reciprocal axes of the conventional cell, and run from Γ up to the wave that doubles the primitive cell. A point with * is interpolated, which is least sure for the lowest branches, and can make a real mode imaginary. At ζ = 0 the longitudinal modes have their shift for that direction."], "caution": "The crystal's structure or ground state is in some doubt; see the notes after the results.", "values": {"has_imaginary_modes": false, "highest_frequency_cm-1": 194, "optical_frequencies_at_gamma_cm-1": [67, 67, 70, 70, 74, 79, 94, 94, 106, 110, 126, 160, 160, 165, 165], "highest_longitudinal_frequency_at_gamma_cm-1": 184, "frequencies_at_zone_boundary_cm-1": {"A": [39, 39, 39, 39, 57, 57, 88, 88, 88, 88, 92, 92, 142, 142, 163, 163, 163, 163], "M": [51, 63, 71, 72, 77, 78, 79, 83, 85, 90, 99, 107, 111, 124, 176, 179, 179, 179], "L": [67, 67, 68, 68, 74, 74, 79, 79, 87, 87, 104, 104, 119, 119, 178, 178, 179, 179]}, "dispersion_cm-1": {"(ζ, 0, 0)": {"ζ = 0": [0, 0, 0, 67, 67, 70, 70, 74, 79, 94, 101, 106, 110, 126, 160, 165, 165, 184], "ζ = 1/8*": [23, 25, 43, 64, 69, 71, 72, 76, 87, 94, 101, 104, 107, 121, 164, 169, 169, 184], "ζ = 1/4*": [43, 45, 58, 70, 74, 76, 79, 80, 90, 98, 100, 100, 101, 115, 172, 173, 175, 184], "ζ = 3/8*": [53, 58, 61, 70, 77, 77, 81, 85, 92, 94, 99, 104, 108, 118, 176, 177, 179, 181], "ζ = 1/2": [51, 63, 71, 72, 77, 78, 79, 83, 85, 90, 99, 107, 111, 124, 176, 179, 179, 179]}, "(ζ, ζ, 0)": {"ζ = 0": [0, 0, 0, 67, 67, 70, 70, 74, 79, 94, 101, 106, 110, 126, 160, 165, 165, 184], "ζ = 1/6": [49, 51, 58, 71, 73, 74, 84, 90, 92, 98, 98, 98, 102, 114, 171, 172, 179, 187], "ζ = 1/4*": [57, 67, 67, 69, 74, 75, 88, 89, 92, 92, 95, 106, 114, 116, 168, 168, 188, 192], "ζ = 1/3": [61, 61, 69, 77, 78, 83, 83, 83, 83, 94, 103, 103, 119, 119, 166, 166, 192, 194], "ζ = 1/2": [51, 63, 71, 72, 77, 78, 79, 83, 85, 90, 99, 107, 111, 124, 176, 179, 179, 179]}, "(0, 0, ζ)": {"ζ = 0": [0, 0, 0, 67, 67, 70, 70, 79, 85, 94, 94, 110, 126, 149, 160, 160, 165, 165], "ζ = 1/8*": [10, 10, 15, 62, 62, 75, 75, 78, 86, 94, 94, 107, 129, 149, 160, 160, 165, 165], "ζ = 1/4*": [20, 20, 30, 55, 55, 74, 80, 80, 87, 93, 93, 101, 134, 147, 161, 161, 165, 165], "ζ = 3/8*": [30, 30, 44, 47, 47, 67, 84, 84, 89, 91, 91, 96, 138, 145, 162, 162, 164, 164], "ζ = 1/2": [39, 39, 39, 39, 57, 57, 88, 88, 88, 88, 92, 92, 142, 142, 163, 163, 163, 163]}}, "density_of_states": {"bin_width_cm-1": 10, "percent_of_modes": [0, 0, 0, 1, 2, 7, 9, 14, 14, 12, 9, 7, 1, 0, 0, 0, 5, 10, 6, 1]}, "mean_frequency_cm-1": 104, "mean_frequency_by_element_cm-1": {"Ba": 85, "Ag": 93, "As": 133}, "debye_temperature_of_the_mean_frequency_K": 200, "widest_gap_cm-1": 11, "branch_groups": [{"branches": 14, "range_cm-1": [0, 149], "kinetic_energy_percent": {"Ba": 42, "Ag": 38, "As": 20}}, {"branches": 4, "range_cm-1": [160, 194], "kinetic_energy_percent": {"As": 81, "Ag": 17}}], "zero_point_energy_meV_per_atom": 19.3, "vibrational_free_energy_meV_per_atom": {"50 K": 18, "100 K": 11, "200 K": -18, "298 K": -59, "600 K": -228, "1000 K": -512}, "vibrational_entropy_J_per_K_mol_atoms": {"50 K": 7.5, "100 K": 19.4, "200 K": 34.9, "298 K": 44.5, "600 K": 61.7, "1000 K": 74.4}, "isochoric_heat_capacity_J_per_K_mol_atoms": {"50 K": 13.2, "100 K": 20.5, "200 K": 23.7, "298 K": 24.3, "600 K": 24.8, "1000 K": 24.9}, "isochoric_specific_heat_at_298_K_J_per_g_K": 0.228, "mean_on_site_force_constant_N_per_m": {"Ba": 63, "Ag": 64, "As": 89}, "rms_displacement_along_one_axis_at_298_K_Å": {"Ba": 0.1, "Ag": 0.108, "As": 0.101}, "rms_displacement_along_one_axis_at_0_K_Å": {"Ba": 0.04, "Ag": 0.044, "As": 0.045}, "rms_displacement_by_axis_at_298_K_Å": {"Ba": {"c": 0.099, "perpendicular to c": 0.1}, "Ag": {"c": 0.119, "perpendicular to c": 0.103}, "As": {"c": 0.127, "perpendicular to c": 0.084}}}, "structure": {"cell": {"a": 4.607, "c": 8.91}, "sites": [["Ba", "2a", 0, 0, 0], ["Ag", "2c", "1/3", "2/3", 0.25], ["As", "2d", "1/3", "2/3", 0.75]], "relaxed_in": "r²SCAN+rVV10", "starting_structure": "a measured one from the Crystallography Open Database"}, "ground_state": {"method": "r²SCAN+rVV10", "program": "dft", "energy_above_hull_meV_per_atom": 0, "magnetic_order": "none"}, "notes_on_the_results": {"notes": ["The zone's boundary is listed only where a wave doubles the cell. The softest mode there has 43% of its kinetic energy on Ba, 36% on Ag and 21% on As, and moves the atoms mostly perpendicular to c.", "The remaining notes are on the crystal's structure and ground state.", "In r²SCAN+rVV10, a gap as narrow as this crystal's is often half the real one, or less."]}, "run_times": {"this_property": ["r²SCAN+rVV10 single point (6 atoms, 648 k-points): 17 s on 4 vCPUs (AMD EPYC).", "r²SCAN+rVV10 single point, 26 runs: from 22 s (6 atoms, 648 k-points) to 2.6 min (36 atoms, 108 k-points) on 16 vCPUs (AMD EPYC), summing to 31 min.", "r²SCAN DFPT permittivity and Born charges with their ground state (6 atoms, 320 k-points, further k-points of its own for the field's response): 48 s on 16 vCPUs (AMD EPYC).", "phonopy, phonon spectrum and thermal properties from given force constants (6 atoms): 2 s on 4 vCPUs (AMD EPYC).", "phonopy, phonon density of states from given force constants (6 atoms): 2 s on 4 vCPUs (AMD EPYC).", "phonopy, phonon dispersion from given force constants (6 atoms): 2 s on 4 vCPUs (AMD EPYC).", "Together these used 8.4 vCPU-hours."]}}